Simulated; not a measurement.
{"material": "Al0.75Sc0.25N with B on 8.33% of the cation sites, as a (0001) film at -1% biaxial strain", "series": ["Wurtzites with 4 B on cation sites, in a cell of 48 formula units, as a film at -1% strain: the host changes", "Al0.75Sc0.25N with 4 B on cation sites, in a cell of 48 formula units, as a film: the strain changes", "Al0.75Sc0.25N with 4 X on cation sites, in a cell of 48 formula units, as a film at -1% strain: the element X changes", "Al0.75Sc0.25N with n B on cation sites, in a cell of 48 formula units, as a film at -1% strain: the number n changes"], "method": "Plane-wave PAW DFT in our DFT code, with static nuclei, in a neutral periodic cell of 48 formula units, Al32Sc12B4N48. Structures were searched with the learned potential PET-MAD, which also proposed the steps, and relaxed on r²SCAN+rVV10's forces at the k-point (¼, ¼, ¼). Values in r²SCAN, PBEsol and LDA are each relaxed again in that functional, on its own lattice, and HSE06's are single points on the r²SCAN+rVV10 structures. Energies, gaps and charges are taken on four k-points that include Γ, after a search for lower electronic states, which also tries spin in the main method, and in the others if the gap is narrow. A gap is between the last filled and the first empty level there, a defect's included. The smooth cutoff is centred at 570 eV, or 510 eV in HSE06. The film is a bulk cell with no surfaces, whose plane is held at this strain from the same composition's stress-free wurtzite phase (positive is tensile). Its height is free. The cations are in one fixed quasi-random arrangement. Coordinations are Hoppe's effective ones, with their weighted bond lengths. The dopants' and vacancies' sites aren't searched again in the reversed state, so it can differ in energy. Uniform reversal is a climbing elastic band on which the columns of atoms along c are held in step. The atoms are otherwise free. A barrier is its top over the starting state. That top wasn't tested for a second unstable direction, so a lower way may lie beside it. The polarisation is half the charge that a reversal moves along c, by Berry phases. Those phases, and the images' and the reversed state's energies, are at (¼, ¼, ¼). The steepest slope is the field along c at which the band's own path would run downhill throughout. Nothing is relaxed in a field, so it only estimates the intrinsic coercive field. Real films switch by nuclei and moving walls, at lower fields. The free path holds no atoms, and its barrier depends on the cell's size. It was searched with PET-MAD, on which its way between the saddles rests. The other methods have only the saddle that is highest in the main one.", "known_errors": ["The checks against measurements give mean differences, for r²SCAN+rVV10 unless another method is named. Our marks were set beforehand. A value's is in brackets, and changes between compositions or stresses have to be within 50% of their size, with 80% going the right way.", "The polarisation, against the remanent one of AlScN, AlBN, AlYN, AlGdN, GaScN and ZnMgO films: 7% off on 15 values (mark 10%); the changes are 37% off; 6 of 6 go the right way. This met our marks.", "The steepest slope of a uniform reversal's energy against its polarisation, in stress-free cells, against alloy films' coercive fields: 4.0 times as large on 9 values (mark 50%). This missed our marks. In clamped AlScN it's 6 times. Films switch by nuclei and moving walls.", "That slope's relative changes, against those of coercive fields: the changes are 39% off; 12 of 14 go the right way. This met our marks.", "Barriers have no measured values. Other dopants weren't checked, nor the effects of vacancies.", "VASP's r²SCAN+rVV10 differs by 1% on 6 barriers (of 228 meV per formula unit on average).", "In undoped crystals, on 24 barriers (of 409 meV per formula unit on average), the differences from the RPA are 3% for r²SCAN+rVV10, 4% for r²SCAN, 8% for PBEsol, 4% for LDA and 2% for HSE06.", "The free path is searched twice, the second time harder, and the lower sound one is kept. ", "Our DFT code warns that the Berry phases' mesh is coarse, but 2×2×4 k-points changed 7 polarisations by 0.2% at most.", "Another quasi-random arrangement of the dopants changed 12 uniform barriers by 4% on average, and 19 meV per formula unit at most."], "starting_state": {"r²SCAN+rVV10": {"a_A": 3.174, "c_A": 5.005, "c_over_a": 1.577, "mean_u": 0.3811, "least_and_most_buckling_of_a_column_A": [0.36, 0.91], "volume_per_cation_site_A3": 21.83, "by_element": {"Al": {"coordination": 4.0, "bond_A": 1.89, "bader_charge_e": 2.5}, "B": {"coordination": 2.9, "bond_A": 1.505, "bader_charge_e": 2.25}, "Sc": {"coordination": 3.9, "bond_A": 2.063, "bader_charge_e": 1.88}, "N": {"coordination": 3.2, "bond_A": 1.828, "bader_charge_e": -2.32}}, "mean_stress_in_the_plane_GPa": -3.3}, "gap_eV": {"r²SCAN+rVV10": 2.65, "HSE06": 3.47}}, "uniform_reversal": {"by the layered hexagonal structure": {"motion": "Each buckled layer flattens, and buckles the other way.", "barrier_meV_per_formula_unit": {"r²SCAN+rVV10": 258.2, "r²SCAN": 265.6, "PBEsol": 222.5, "LDA": 220.4, "HSE06": 256.8}, "polarisation_uC_per_cm2": {"r²SCAN+rVV10": 124.5, "r²SCAN": 124.6, "PBEsol": 123.6, "LDA": 125.0}, "steepest_slope_as_a_field_there_and_back_MV_per_cm": {"r²SCAN+rVV10": [23.8, 25.6], "r²SCAN": [23.9, 25.8], "PBEsol": [21.6, 21.5], "LDA": [22.1, 23.0]}, "reversed_state's_energy_meV_per_formula_unit": {"r²SCAN+rVV10": 10.6, "r²SCAN": 11.4, "PBEsol": 6.2, "LDA": 5.6}, "r²SCAN+rVV10": {"anions'_mean_travel_against_the_cations_A": 1.135, "effective_charge_of_an_anion_over_that_travel_e": -2.99, "images": {"charge_switched_uC_per_cm2": [0.0, 3.7, 10.4, 26.7, 54.9, 87.8, 125.8, 156.2, 191.7, 223.1, 241.0, 248.0, 249.0], "energy_meV_per_formula_unit": [0.0, 8.8, 17.0, 57.4, 147.3, 226.6, 257.8, 238.1, 163.4, 64.6, 12.2, 14.5, 10.6], "largest_force_left_eV_per_A": 0.06}}, "top": {"r²SCAN+rVV10": {"a_A": 3.174, "c_A": 4.601, "c_over_a": 1.45, "mean_u": 0.4958, "least_and_most_buckling_of_a_column_A": [-0.03, 0.44], "volume_per_cation_site_A3": 20.07, "by_element": {"Al": {"coordination": 3.4, "bond_A": 1.84, "bader_charge_e": 2.51}, "B": {"coordination": 3.0, "bond_A": 1.515, "bader_charge_e": 2.27}, "Sc": {"coordination": 4.2, "bond_A": 2.045, "bader_charge_e": 1.86}, "N": {"coordination": 3.0, "bond_A": 1.801, "bader_charge_e": -2.33}}, "mean_stress_in_the_plane_GPa": -21.2}, "gap_eV": {"r²SCAN+rVV10": 2.18, "HSE06": 2.99}}}}, "lowest_free_path_found": {"search": "PET-MAD relaxed 10 paths, towards 1 reversed state. The one that was kept, by its r²SCAN+rVV10 top, began as the route by the layered hexagonal structure, taken by single columns. It has 16 high summits in PET-MAD, of which r²SCAN+rVV10 refined 2.", "barrier_meV_per_formula_unit": {"r²SCAN+rVV10": 60.7, "r²SCAN": 59.9, "PBEsol": 51.9, "LDA": 51.0, "HSE06": 58.2}, "PET-MAD": {"deepest_well_on_the_way_under_both_polar_states_meV_per_formula_unit": 12}, "r²SCAN+rVV10": {"barrier_eV_per_cell": 2.91, "barrier_over_the_lowest_uniform_one": 0.24, "columns_at_the_top": {"under a fifth of the way": 5, "on their way": 1, "over four fifths of the way": 18}}, "top": {"r²SCAN+rVV10": {"a_A": 3.174, "c_A": 5.029, "c_over_a": 1.584, "mean_u": 0.5544, "least_and_most_buckling_of_a_column_A": [-0.86, 0.64], "volume_per_cation_site_A3": 21.93, "by_element": {"Al": {"coordination": 4.0, "bond_A": 1.888, "bader_charge_e": 2.5}, "B": {"coordination": 3.2, "bond_A": 1.544, "bader_charge_e": 2.24}, "Sc": {"coordination": 3.9, "bond_A": 2.069, "bader_charge_e": 1.88}, "N": {"coordination": 3.3, "bond_A": 1.842, "bader_charge_e": -2.32}}, "mean_stress_in_the_plane_GPa": -3.0}, "gap_eV": {"r²SCAN+rVV10": 3.06, "HSE06": 3.93}}}, "changes": {"from": "Al0.75Sc0.25N with B on 8.33% of the cation sites, as a (0001) film at 0% biaxial strain", "the barrier to uniform reversal by the layered hexagonal structure, in meV per formula unit": {"r²SCAN+rVV10": 52.2, "PBEsol": 49.9, "LDA": 51.7, "HSE06": 50.4, "methods_agree_on_the_sign": "yes among these, but there is no value in r²SCAN", "note": "The other case's record lists a doubt on this."}, "the barrier on the lowest free path found, in meV per formula unit": {"r²SCAN+rVV10": 4.9, "r²SCAN": 3.7, "PBEsol": 1.9, "LDA": 2.3, "HSE06": 4.2, "methods_agree_on_the_sign": "too close to tell"}, "the polarisation that reverses by the layered hexagonal structure, in μC/cm²": {"r²SCAN+rVV10": 2.3, "r²SCAN": 2.2, "PBEsol": 2.6, "LDA": 2.9, "methods_agree_on_the_sign": "yes"}}, "r²SCAN+rVV10_structure_at_the_top_by_the_layered_hexagonal_structure": {"cell_A": [[9.522, 0.0, 0.0], [0.0, 10.995, 0.0], [0.0, 0.0, 9.201]], "fractional_positions": {"Al": "0.9968 0.0069 0.9667; 0.1544 0.2578 0.9884; 0.9953 0.1635 0.2134; 0.1542 0.4243 0.2183; 0.9981 0.0052 0.4731; 0.1552 0.2513 0.4469; 0.9902 0.1824 0.7239; 0.9845 0.4972 0.9701; 0.1619 0.9182 0.2248; 0.9940 0.4993 0.4666; 0.1596 0.7519 0.4712; 0.9934 0.6534 0.7213; 0.1611 0.9199 0.7195; 0.3301 0.1697 0.2166; 0.5005 0.4092 0.2369; 0.5055 0.2484 0.4792; 0.3275 0.4923 0.9760; 0.5056 0.7279 0.9583; 0.5046 0.9170 0.2218; 0.5046 0.7437 0.4816; 0.5102 0.9076 0.7191; 0.8284 0.2635 0.9805; 0.6681 0.1592 0.2167; 0.6741 0.9986 0.4766; 0.8321 0.2506 0.4560; 0.6781 0.1717 0.7243; 0.8315 0.7368 0.9539; 0.8449 0.9099 0.2290; 0.6784 0.4958 0.4687; 0.8380 0.7509 0.4815; 0.6844 0.6558 0.7039; 0.8426 0.9172 0.7106", "B": "0.1399 0.4098 0.7180; 0.0023 0.6750 0.2618; 0.8462 0.4130 0.7036; 0.6695 0.5044 0.9757", "Sc": "0.1416 0.7456 0.9823; 0.3392 0.9978 0.9671; 0.5069 0.2633 0.9715; 0.3380 0.0001 0.4749; 0.3190 0.1811 0.7229; 0.5145 0.4287 0.7168; 0.3277 0.6633 0.2226; 0.3199 0.4875 0.4710; 0.3189 0.6609 0.7248; 0.6789 0.9894 0.9654; 0.8360 0.4262 0.2214; 0.6778 0.6682 0.2285", "N": "0.0000 0.0028 0.2190; 0.1595 0.2465 0.2160; 0.9949 0.1675 0.4724; 0.1423 0.4102 0.4296; 0.0007 0.0136 0.7221; 0.1416 0.2796 0.7219; 0.9903 0.1744 0.9663; 0.1513 0.4211 0.0026; 0.0063 0.5414 0.2195; 0.1387 0.7512 0.2340; 0.9999 0.6632 0.4688; 0.1549 0.9160 0.4703; 0.9961 0.4748 0.7087; 0.1463 0.7568 0.7162; 0.9810 0.6488 0.9198; 0.1568 0.9241 0.9753; 0.3364 0.0007 0.2226; 0.5023 0.2442 0.2210; 0.3287 0.1847 0.4731; 0.5115 0.4120 0.4841; 0.3368 0.9906 0.7197; 0.5123 0.2505 0.7265; 0.3196 0.1807 0.9670; 0.5248 0.4474 0.9638; 0.3349 0.4808 0.2203; 0.5001 0.7576 0.2210; 0.3299 0.6732 0.4745; 0.5179 0.9075 0.4852; 0.2822 0.4748 0.7242; 0.5160 0.7347 0.7205; 0.3313 0.6581 0.9712; 0.5078 0.8910 0.9575; 0.6740 0.9928 0.2228; 0.8311 0.2411 0.2149; 0.6691 0.1638 0.4733; 0.8395 0.4114 0.4472; 0.6764 0.0021 0.7206; 0.8313 0.2772 0.7194; 0.6785 0.1682 0.9679; 0.8034 0.4309 0.9848; 0.6519 0.4956 0.2514; 0.8694 0.7460 0.2334; 0.6726 0.6652 0.4711; 0.8388 0.9173 0.4727; 0.7204 0.4926 0.6891; 0.8357 0.7524 0.7043; 0.6732 0.6409 0.9673; 0.8547 0.8975 0.9687"}}, "run_times": ["one route's r²SCAN+rVV10 relaxations and elastic bands in our DFT code, with starts and steps from PET-MAD (96 atoms): 1,999 s on 8 vCPUs (Intel Xeon).", "a search for paths with PET-MAD, and its r²SCAN+rVV10 saddles in our DFT code, 2 runs (96 atoms): 3,243 to 5,813 s each on 16 vCPUs (AMD EPYC, Intel Xeon).", "r²SCAN+rVV10 single points in our DFT code, with a search for lower electronic states and Bader charges (96 atoms): 534 s on 8 vCPUs (AMD EPYC 9755).", "the phases, bands and saddle relaxed again in r²SCAN, in our DFT code, with steps from PET-MAD (96 atoms): 993 s on 8 vCPUs (AMD EPYC).", "r²SCAN single points in our DFT code, with a search for lower electronic states (96 atoms): 176 s on 8 vCPUs (AMD EPYC 9755).", "the phases, bands and saddle relaxed again in PBEsol, in our DFT code, with steps from PET-MAD (96 atoms): 933 s on 8 vCPUs (Intel Xeon).", "PBEsol single points in our DFT code, with a search for lower electronic states (96 atoms): 41 s on 8 vCPUs (AMD EPYC).", "the phases, bands and saddle relaxed again in LDA, in our DFT code, with steps from PET-MAD (96 atoms): 667 s on 8 vCPUs (Intel Xeon).", "LDA single points in our DFT code, with a search for lower electronic states (96 atoms): 105 s on 8 vCPUs (Intel Xeon).", "HSE06 single points in our DFT code, with a search for lower electronic states (96 atoms): 26 s on one H100.", "r²SCAN+rVV10 single points in our DFT code, with a search for lower electronic states and Berry phases (96 atoms): 986 s on 8 vCPUs (Intel Xeon).", "r²SCAN single points in our DFT code, with a search for lower electronic states and Berry phases (96 atoms): 345 s on 8 vCPUs (AMD EPYC 9755).", "PBEsol single points in our DFT code, with a search for lower electronic states and Berry phases (96 atoms): 202 s on 8 vCPUs (Intel Xeon).", "LDA single points in our DFT code, with a search for lower electronic states and Berry phases (96 atoms): 163 s on 8 vCPUs (AMD EPYC)."]}